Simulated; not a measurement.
{"formula": "Hf5ZrN4", "space_group": "C2/m", "property": "optical response and colour of a metal", "method": {"name": "r²SCAN", "program": "dft", "known_error": "In our tests on 21 metals, its reflectance near 633 nm missed the measured one by 4 percentage points in the median, but by 19 to 28 in copper, TiN and AuAl₂, and in an earlier test by 38 in VN."}, "notes": ["The spectrum is that of independent particles, without local fields or spin–orbit coupling. The free electrons' damping isn't calculated, but taken as 0.1 eV. The transitions between bands are smeared by 0.1 eV, and their lifetimes, which would smooth peaks and dips, are left out.", "A reflectance is a flat surface's at normal incidence, and the colour is that of its mirror reflection in daylight. They and ε are means over polarisations. The film is free-standing and has that mean ε, and the sunlight is AM1.5G. The sphere is far smaller than the wavelength, and a value for a range is a mean over photon energy.", "The lowest plasmon is taken as the first energy at which ε₁ rises through zero with an ε₂ under 2, or under 5 if that zero is sharp. The strongest peak of energy loss can lie far higher. Over 8 eV ε₁ often grazes zero, so the plasmon can be many eV wide, and another zero could have counted. Its energy hasn't been tested against measurement."], "values": {"unscreened_plasma_energy_of_free_electrons_eV": 3.6, "least_unscreened_plasma_energy_over_polarisations_eV": 2.7, "polarisation_of_plasmon_and_onset": "in the direction in which the crystal conducts best", "lowest_plasmon_eV": 17.82, "interband_onset_eV": null, "reflectance_percent": {"450 nm": 51, "550 nm": 54, "633 nm": 55, "650 nm": 55}, "permittivity_at_633_nm": {"ε1": -0.22, "ε2": 21}, "interband_ε2": {"0.5 eV": 48, "0.75 eV": 37, "1 eV": 28, "1.25 eV": 25, "1.5 eV": 22, "2 eV": 21, "3 eV": 11, "5 eV": 5.1}, "plasmonic_quality_−ε1/ε2_at_633_nm": 0.01, "colour_CIELAB": {"L*": 79, "a*": 1, "b*": 3, "C*": 3}, "sunlight_absorbed_by_an_opaque_piece_percent": 43, "daylight_through_a_10_nm_film_percent": 25, "width_of_hyperbolic_range_eV": 0.0, "absorption_of_a_small_sphere_in_water_um2_per_um3": {"400 to 700 nm": 18, "700 to 1350 nm": 5.6}, "mean_interband_ε2_from_800_to_2500_nm": 30}, "structure": {"cell": {"a": 13.781, "b": 3.229, "c": 6.48, "beta": 103.81}, "sites": [["Hf", "2a", 0, 0, 0], ["Hf", "4i", 0.3296, 0, 0.1755], ["Hf", "4i", 0.3351, 0, 0.6572], ["Zr", "2c", 0, 0, 0.5], ["N", "4i", 0.1681, 0, 0.5821], ["N", "4i", 0.4963, 0, 0.2441]], "relaxed_in": "r²SCAN", "starting_structure": "a calculated one from the Alexandria database"}, "ground_state": {"method": "r²SCAN", "program": "dft", "energy_above_hull_meV_per_atom": 76, "magnetic_order": "none"}, "notes_on_the_results": {"notes": ["The free electrons' plasma energy is 3.60 eV (4.3 along b, 3.6 at 7° from c and 2.7 nearly perpendicular to the bc plane). The plasmon is given for light polarised in the direction in which the crystal conducts best. That polarisation's ε₁ first rises through zero at 1.47 eV, but with an ε₂ of 16 that is too damped to count as a plasmon. The lowest zero that is sharp, or has little loss, is the plasmon at 17.82 eV.", "For light polarised in the direction in which the crystal conducts best, the ε₂ of the transitions between bands is already over 1 at 0.3 eV, the lowest energy that is looked at, so no onset is given. A clear window, in which it stays under 1 just above the plasmon, is looked for only where the plasmon lies under 5 eV.", "At 633 nm, by axis, ε is −3.9 + 22i at 7° from c, −0.98 + 20i along b and 4.2 + 22i nearly perpendicular to the bc plane. Depending on the polarisation, the reflectance runs from 52 to 58%, a contrast of 6 points.", "Between 0.5 and 5 eV, a small sphere of it in water absorbs with its most prominent peak at 4.16 eV, where its cross-section for each volume is 57 μm² per μm³ and ε is −1.3 + 4.9i for the polarisation that absorbs most. The sphere's plasmon needs ε₁ near −3.5 and a small ε₂.", "From 0.57 eV to 2.65 eV, ε₁ is negative for one polarisation and positive for another, and that is the widest of several such stretches. But to count as hyperbolic it has to be larger in size than ε₂ in both, and no such range is 0.05 eV wide. Within that stretch it comes nearest at 1.08 eV, where ε is −15 + 22i along b and 14 + 27i nearly perpendicular to the bc plane."]}, "run_times": {"this_property": ["r²SCAN single point with independent-particle optics (10 atoms, 450 k-points, 74 empty bands): 31 min on 16 vCPUs (AMD EPYC)."]}}